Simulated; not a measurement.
{"formula": "Sb2TeS2", "space_group": "R-3m", "property": "phonon spectrum", "method": {"name": "harmonic phonons by finite displacements in r²SCAN+rVV10", "program": "Our DFT code for the forces and phonopy 4.13 for the interpolation, with our own scripts for the force constants and sums", "known_error": "In our tests of r²SCAN, 11 of 136 crystals with a measured structure had an imaginary mode, and in 7 crystals whose lowest mode was at 20i to 73i cm⁻¹, VASP's lay within 9 cm⁻¹ of it."}, "notes": ["The force constants are from frozen waves at 8 distinct wavevectors, on a superlattice that is at least 16 Å across.", "The LO–TO splitting is from Born charges and ε∞ found by perturbation theory in our DFT code with r²SCAN.", "The zone's boundary is listed only where a wave doubles the cell.", "A negative frequency is an imaginary one.", "Wavevectors q are in the reciprocal axes of the conventional cell.", "The values leave out spin–orbit coupling.", "The remaining notes are on the crystal's structure and ground state.", "Without spin–orbit coupling, a narrow gap in r²SCAN+rVV10 of a compound of Sb, Te, Hg or Tl can be too wide as well as too narrow.", "With spin–orbit coupling a gap in r²SCAN+rVV10 is usually too narrow, so it needn't be nearer the real one than the gap without."], "caution": "Some of these results are doubtful; see the notes after them.", "structure": {"cell": {"a": 4.026, "c": 28.829}, "sites": [["Sb", "6c", 0, 0, 0.4063], ["Te", "3a", 0, 0, 0], ["S", "6c", 0, 0, 0.2137]], "relaxed_in": "r²SCAN+rVV10", "starting_structure": "a calculated one from the Alexandria database"}, "values": {"has_imaginary_modes": true, "most_imaginary_frequency_cm-1": -64, "most_imaginary_at": "q = (1/4, 1/4, 0)", "highest_frequency_cm-1": 261, "optical_frequencies_at_gamma_cm-1": [-22, -22, 58, 58, 101, 136, 136, 136, 187, 187, 231, 261], "frequencies_at_zone_boundary_cm-1": {"q = (1/2, 0, 1/2)": [-54, -46, 69, 76, 76, 77, 101, 127, 133, 137, 139, 164, 165, 212, 231], "q = (0, 1/2, 1)": [-54, -26, 74, 76, 79, 79, 97, 110, 125, 136, 152, 156, 180, 219, 224], "q = (0, 0, 3/2)": [-2, -2, 30, 57, 57, 61, 61, 94, 146, 151, 151, 172, 172, 243, 257]}, "dispersion_cm-1": {"(ζ, 0, 0)": {"ζ = 0": [-22, 0, 0, 0, 58, 58, 101, 116, 136, 136, 187, 187, 231, 239, 261], "ζ = 1/4*": [-55, -6, 49, 56, 63, 74, 93, 103, 116, 136, 152, 172, 213, 231, 236], "ζ = 3/8*": [-42, 33, 51, 63, 72, 76, 97, 110, 119, 126, 152, 163, 186, 221, 228], "ζ = 3/4": [-46, -32, 49, 50, 66, 70, 93, 100, 115, 140, 158, 176, 207, 230, 239], "ζ = 9/8*": [-8, 28, 41, 53, 70, 74, 86, 95, 121, 149, 162, 187, 209, 242, 252], "ζ = 3/2": [-54, -26, 74, 76, 79, 79, 97, 110, 125, 136, 152, 156, 180, 219, 224]}, "(ζ, ζ, 0)": {"ζ = 0": [-22, 0, 0, 0, 58, 58, 101, 116, 136, 136, 187, 187, 231, 239, 261], "ζ = 1/6*": [-57, 24, 45, 67, 76, 76, 91, 101, 112, 141, 148, 175, 202, 223, 232], "ζ = 1/4": [-64, -33, 60, 74, 84, 87, 97, 117, 121, 137, 164, 171, 183, 212, 219], "ζ = 1/3*": [-82, 47, 47, 93, 94, 95, 108, 113, 117, 140, 168, 178, 182, 211, 211], "ζ = 1/2": [-54, -26, 74, 76, 79, 79, 97, 110, 125, 136, 152, 156, 180, 219, 224]}, "(0, 0, ζ)": {"ζ = 0": [-22, -22, 0, 0, 0, 58, 58, 101, 136, 136, 144, 187, 187, 240, 261], "ζ = 3/8*": [-11, -11, 11, 15, 15, 58, 58, 100, 137, 137, 144, 185, 185, 240, 261], "ζ = 3/4*": [-6, -6, 20, 40, 40, 58, 58, 98, 141, 141, 145, 181, 181, 241, 259], "ζ = 9/8*": [-4, -4, 27, 54, 54, 59, 59, 95, 146, 147, 147, 176, 176, 242, 258], "ζ = 3/2": [-2, -2, 30, 57, 57, 61, 61, 94, 146, 151, 151, 172, 172, 243, 257]}}, "density_of_states": {"bin_width_cm-1": 20, "percent_of_modes": [1, 3, 7, 13, 13, 11, 4, 9, 9, 4, 7, 7, 2, 0], "percent_imaginary": 9.2}, "mean_frequency_cm-1": null, "zero_point_energy_meV_per_atom": null, "vibrational_entropy_J_per_K_mol_atoms": null, "isochoric_heat_capacity_J_per_K_mol_atoms": null}, "ground_state": {"method": "r²SCAN+rVV10", "program": "our DFT code", "energy_above_hull_meV_per_atom": 109, "magnetic_order": "none"}, "notes_on_the_results": {"notes": ["There are imaginary modes at 8 of the 8 wavevectors that were calculated. The lowest calculated mode is 64i cm⁻¹ at q = (1/4, 1/4, 0). It has 40% of its kinetic energy on Sb, 31% on S and 29% on Te. S moves furthest. So the crystal would distort at 0 K, unless zero-point motion prevents it. Heat can make such a structure stable, which harmonic phonons can't show. The interpolation between the waves goes down to 82i cm⁻¹, which may be its own error.", "The optical frequencies at Γ are without the shift of the longitudinal modes, which takes none above the highest.", "The sums over the modes don't count as values, since they need every mode to be real. With every imaginary mode, which is 9.2% of all, taken as a real one of the same size, the sums over the zone give a mean frequency of 118 cm⁻¹, a zero-point energy of 22.0 meV per atom, and at 298 K an entropy of 44.1 and a heat capacity of 24.1 J/(K·mol of atoms).", "The dispersion's lines are in the reciprocal axes of the conventional cell, and run from Γ up to the wave that doubles the primitive cell. A point with * is interpolated, which is least sure for the lowest branches, and can make a real mode imaginary. At ζ = 0 the longitudinal modes have their shift for that direction. A mode with * that lies below the lowest calculated one may be the interpolation's own error. Here the interpolation may well make the lowest modes too soft.", "The remaining notes are on the crystal's structure and ground state.", "Another structure of this formula, one built by analogy with a form of Sb₂TeSe₂, in space group R3m, lies 65 meV per atom below the crystal."]}, "run_times": {"this_property": ["Our DFT code, r²SCAN+rVV10 single point, 7 runs (5 atoms, 256 k-points): 8 to 24 s each on 4 vCPUs, summing to 1.9 min.", "Our DFT code, r²SCAN+rVV10 single point, 33 runs: from 6 s (10 atoms, 128 k-points) to 47 s (20 atoms, 64 k-points) on 16 vCPUs, summing to 11 min.", "Our DFT code, r²SCAN DFPT permittivity and Born charges with their ground state (5 atoms, 200 k-points, 675-point k-mesh for the density and further k-points of its own for the field's response): 45 s on 16 vCPUs (AMD EPYC).", "phonopy, phonon spectrum and thermal properties from given force constants (5 atoms): 2 s on 4 vCPUs (AMD EPYC).", "phonopy, phonon density of states from given force constants (5 atoms): 2 s on 4 vCPUs (AMD EPYC).", "phonopy, phonon dispersion from given force constants (5 atoms): 2 s on 4 vCPUs (AMD EPYC).", "Together these used 3.3 vCPU-hours."]}}